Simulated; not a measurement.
{"formula": "Sr2(SO3)(SO4)", "space_group": "Cm", "property": "large polarons", "method": {"name": "r²SCAN, by Fröhlich's model and Feynman's solution of it, from the band masses, the Born charges and the vibrations at Γ", "program": "dft", "known_error": "In our tests on six simple semiconductors and halides, the electrons' coupling lay within 20% of the value that follows from measurements in five (listed by Devreese, arXiv:cond-mat/0004497) and was half of it in CuCl (whose measured phonon we took from memory), and holes, edges of d or f bands and compounds of Pb, Bi or Po weren't tested."}, "notes": ["Masses are in electron masses, at the polar phonons' energy from each band edge, and α is the Fröhlich coupling. The model leaves out short-range forces, which can trap a carrier whatever its α.", "Here k is in the reciprocal vectors of the cell that is given.", "The remaining notes are on the crystal's structure and ground state.", "The gap in r²SCAN is typically 20 to 30% too narrow, by our tests."], "caution": "Some of these results are doubtful; see the notes after them.", "structure": {"cell": {"a": 8.354, "b": 8.654, "c": 4.893, "beta": 111.24}, "sites": [["Sr", "4b", 0, 0.2286, 0], ["S", "2a", 0.2499, 0, 0.6167], ["S", "2a", 0.7433, 0, 0.3843], ["O", "2a", 0.1758, 0, 0.2929], ["O", "2a", 0.4406, 0, 0.7246], ["O", "2a", 0.8534, 0, 0.7093], ["O", "4b", 0.1959, 0.1425, 0.728], ["O", "4b", 0.3, 0.3567, 0.2588]], "relaxed_in": "r²SCAN", "starting_structure": "a calculated one from the Alexandria database"}, "values": {"electron_frohlich_coupling": 5.95, "electron_polaron_binding_meV": null, "electron_polaron_mass_m_e": null, "hole_frohlich_coupling": 13.6, "hole_polaron_binding_meV": null, "hole_polaron_mass_m_e": null, "mean_longitudinal_polar_phonon_meV": 45}, "ground_state": {"method": "r²SCAN", "program": "dft", "energy_above_hull_meV_per_atom": 89, "magnetic_order": "none"}, "notes_on_the_results": {"notes": ["ε∞ is 2.63 and ε₀ is 6.76, and 1/ε∞ − 1/ε₀, as a mean over directions, is 0.232. The longitudinal polar modes that screen most lie between 22 and 145 meV. One mean stands for them only roughly.", "Electrons, at the zone-boundary point k = (0.5, 0.5, 0): the conductivity mass is 1.6, and α uses ⟨√m⟩² = 2.0. Summed over the polar modes, α is 5.95, and with a mean phonon of 46 meV the length √(ħ/2mω) is 6.5 Å. The polaron is bound by 304 meV, and its mass is 40. With the band's anisotropy, the coupling is taken to add to the polaron's mass as α = 7.69 would in a round band. By direction and band, the masses run from about 0.88 to 9.5 or more, so one mass stands for them only roughly. The polaron's binding and mass count as no value, since so strongly coupled a carrier may well trap itself and hop, which a large polaron's model doesn't describe.", "Holes, at a point near k = (0.62, 0.01, 0.2): the conductivity mass is 8.7, and α uses ⟨√m⟩² = 9.9. Summed over the polar modes, α is 13.58, and with a mean phonon of 45 meV the length √(ħ/2mω) is 2.9 Å. The polaron is bound by 1010 meV, and its mass is 6000. By direction and band, the masses run from about 5.5 to 18 or more, so one mass stands for them only roughly. The polaron's binding and mass count as no value, since so strongly coupled a carrier may well trap itself and hop, which a large polaron's model doesn't describe."]}, "run_times": {"this_property": ["r²SCAN DFPT Γ-point phonons, permittivity and Born charges with their ground state (11 atoms, 60 k-points, further k-points of its own for the field's response): 26 s on 16 vCPUs (Intel Xeon).", "r²SCAN single point with band energies, 2 runs (11 atoms, 60 k-points): 13 s (bands at 189 k-points) and 23 s (bands at 392 k-points) on 16 vCPUs (Intel Xeon).", "Together these used 17 vCPU-minutes."]}}